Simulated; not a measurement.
{"formula": "Tl2PdCl4", "space_group": "P4/mmm", "property": "refractive index and optical absorption", "method": {"name": "r²SCAN+rVV10 by independent particles, moved to HSE06's gap, without excitons, local fields, phonons or spin–orbit coupling", "program": "dft", "known_error": "In our tests on 54 crystals with direct gaps over 1.2 eV, it missed the refractive index measured below the gap by 3% on average, while Abbe numbers were about a quarter too high, and absorption near the edge was often only half the measured."}, "notes": ["If p, d or f levels of Tl form a band edge, spin–orbit coupling mixes them, which can brighten a weak or forbidden transition, though not one that parity forbids, and can shrink the spread between polarisations.", "The onsets share the error of HSE06's gap. We have no test on such crystals, and in our tests on nine compounds of Pd, Pt or Ir without moments, none an oxide, fluoride or chloride, HSE06 missed the measured gap by 0.3 eV on average, either way.", "In our tests on five halides of Tl or Pb, HSE06's gap with the coupling was 0.4 to 1.0 eV narrower than the measured one.", "Coordinates of k are in the reciprocal axes of the conventional cell."], "caution": "The crystal's structure or ground state is in some doubt; see the notes after the results.", "values": {"refractive_index_at_long_wavelengths": 2.0, "electronic_permittivity": 3.99, "refractive_index_at_589_nm": 2.06, "refractive_index_at_589_nm_by_polarisation": {"across c": 2.12, "along c": 1.96}, "birefringence_at_long_wavelengths": 0.135, "birefringence_at_589_nm": 0.16, "abbe_number": null, "onset_of_direct_absorption_at_1_per_μm_eV": 3.83, "onset_above_band_gap_eV": 1.97, "onset_of_direct_absorption_at_10_per_μm_eV": 4.44, "direct_absorption_at_589_nm_per_μm": 0, "efficiency_of_an_ideal_solar_cell_0.5_μm_thick_by_direct_absorption_percent": 0.9}, "structure": {"cell": {"a": 7.081, "c": 4.136}, "sites": [["Tl", "2e", 0, 0.5, 0.5], ["Pd", "1a", 0, 0, 0], ["Cl", "4j", 0.2312, 0.2312, 0]], "relaxed_in": "r²SCAN+rVV10", "starting_structure": "a measured one from the Crystallography Open Database"}, "ground_state": {"method": "r²SCAN+rVV10", "program": "dft", "energy_above_hull_meV_per_atom": 11, "magnetic_order": "none"}, "notes_on_the_results": {"notes": ["Every transition is moved up by 1.07 eV, which makes the least direct gap 2.70 eV, as in HSE06. The band gap in HSE06 is 1.86 eV, and without phonons nothing is absorbed between the two.", "The transition across r²SCAN+rVV10's least direct gap, at a point near k = (0.5, 0.5, 0.19), is forbidden or nearly so: its Kane energy 2|p|²/m is under 0.01 eV. The first transition at that point whose mean Kane energy is 1 eV or more lies 2.60 eV higher.", "Direct absorption that is under 1 per μm, but can still matter in a thick piece, begins at the least direct gap of 2.70 eV.", "Some polarisation reaches 1 per μm at 3.72 eV, and at 4.86 eV all of them do, a spread of 1.14 eV. By axis, it is first reached at 3.72 eV across c and 4.86 eV along c.", "Up to 10 eV, the mean ε₂, smoothed, has a peak of 6.7 at 6.4 eV.", "The mean index rises by 0.0518 from 656 to 486 nm, for an Abbe number of 20.5, which doesn't count, since the crystal absorbs at or near those wavelengths.", "Sunlight (AM1.5G) offers 18.0 mA/cm² above the band gap of 1.86 eV, of which a film 500 nm thick on a mirror, with no reflection at its front, absorbs 0.7 by direct transitions. With only the radiative loss of a perfect absorber with that gap, a film's efficiency would be 0.9%. With so indirect a gap a real film also absorbs with a phonon's help, as silicon does, and could be far more efficient.", "The remaining notes are on the crystal's structure and ground state.", "Its volume ends 6% smaller than in the measured structure from which it began, which is beyond the usual error.", "In our tests on compounds of Rh, Ir, Pd, Pt or Au with oxygen or a halogen, so narrow a gap in r²SCAN+rVV10 was typically 45 to 65% narrower than HSE06's, which may itself be too wide."]}, "run_times": {"this_property": ["HSE06 single point with band energies (7 atoms, 108 k-points, bands at 4 k-points): 21 s on 16 vCPUs (AMD EPYC).", "r²SCAN+rVV10 single point with independent-particle optics, 2 runs (7 atoms, 160 k-points): 19 s (1 k-point for the optics, 19 empty bands) and 2.4 min (42 empty bands) on 4 vCPUs (AMD EPYC).", "Together these used 16 vCPU-minutes."]}}